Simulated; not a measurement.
{"formula": "Tl2LaBiSe4", "space_group": "P2/m", "property": "electric field gradients and quadrupole couplings", "method": {"name": "r²SCAN+rVV10", "program": "dft", "known_error": "In our tests on 74 crystals, 83 quadrupole couplings of various elements lay typically 10% from the measured ones, and within 25% four times in five, though small ones can be far off."}, "notes": ["The gradients are for atoms at rest. Vzz is the tensor's principal value of largest size. A coupling is the size of eQVzz/h, for the isotope's tabulated quadrupole moment Q (Stone, IAEA, INDC(NDS)-0833, 2021, and for Bi arXiv:2503.19488). A site's number counts its element's sites in the structure's order. The gradients are calculated with harder PAW data than usual, which can change the gradients at elements other than Bi by about a tenth.", "Spin–orbit coupling is left out, which can move the gradients at and beside Tl and Bi. In our tests it moved some heavy elements' by next to nothing, and Bi's in Bi₂Se₃ by over half.", "The remaining notes are on the crystal's structure and ground state.", "The ground state's two gaps alone don't show whether spin–orbit coupling has inverted the bands.", "Without spin–orbit coupling, the gap in r²SCAN+rVV10 of a compound of Pb, Bi or Po can be far wider than the real one, as it is in PbTe and Bi₂Te₃.", "With spin–orbit coupling a gap in r²SCAN+rVV10 is usually too narrow, unless the bands are inverted, so it needn't be nearer the real one than the gap without."], "structure": {"cell": {"a": 7.473, "b": 4.319, "c": 7.995, "beta": 108.27}, "sites": [["Tl", "1a", 0, 0, 0], ["Tl", "1e", 0.5, 0.5, 0], ["La", "1f", 0, 0.5, 0.5], ["Bi", "1g", 0.5, 0, 0.5], ["Se", "2m", 0.2426, 0, 0.7166], ["Se", "2n", 0.2646, 0.5, 0.2834]], "relaxed_in": "r²SCAN+rVV10", "starting_structure": "a calculated one from the Alexandria database"}, "values": {"sites": {"Tl1": {"Vzz_1e21_V_per_m2": -4.59, "asymmetry": 0.06}, "Tl2": {"Vzz_1e21_V_per_m2": -4.92, "asymmetry": 0.14}, "La": {"Vzz_1e21_V_per_m2": 3.72, "asymmetry": 0.03, "isotope": "139La", "quadrupole_coupling_size_MHz": 18.5, "highest_NQR_line_MHz": 3.97}, "Bi": {"Vzz_1e21_V_per_m2": 5.31, "asymmetry": 0.8, "Vzz_axis": "along a", "isotope": "209Bi", "quadrupole_coupling_size_MHz": 54.1, "highest_NQR_line_MHz": 8.54}, "Se1": {"Vzz_1e21_V_per_m2": 15.8, "asymmetry": 0.19}, "Se2": {"Vzz_1e21_V_per_m2": -16.7, "asymmetry": 0.13}}}, "ground_state": {"method": "r²SCAN+rVV10", "program": "dft", "energy_above_hull_meV_per_atom": 8, "magnetic_order": "none"}, "notes_on_the_results": {"notes": ["By Löwdin's projections, Bi's p orbital along the axis of Vzz holds 0.74 electrons, and the two across it 0.76 each on average. These counts move charge from anions to cations, so they compare only between sites with like neighbours, and to about 0.03 electron. In our tests an imbalance of under 0.2 electron followed the gradient poorly."]}, "run_times": {"this_property": ["r²SCAN+rVV10 single point with electric field gradients (8 atoms, 168 k-points, 800 eV cutoff): 2.7 min on 4 vCPUs (Intel Xeon).", "r²SCAN+rVV10 single point (8 atoms, 168 k-points): 55 s on 4 vCPUs (Intel Xeon).", "Together these used 15 vCPU-minutes."]}}